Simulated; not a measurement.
{"formula": "Ho6Ni2Sn", "space_group": "Immm", "property": "orbital make-up of the electronic states", "method": {"name": "r²SCAN, with Löwdin's projections of the states", "program": "our DFT code", "known_error": "In our tests on 61 crystals, our DFT code and VASP agreed within 0.05 eV on a centre and 1 point on a share nine times in ten, but another choice of orbitals often changes a share by 10 to 60% of itself, and typically moves a centre by 0.1 eV, or by 0.3 for an early metal's d and 0.7 for a metal's p."}, "notes": ["Our DFT code projects the states on free atoms' orbitals, made orthogonal by Löwdin's method, and our own script averages over energy, so counts and shares are approximate.", "A shell's centre is the mean energy of the middle 80% of its filled states, over all its element's atoms, and its marks are the means around their 10% and 90% points. Its count includes its share of the bonds, so a formally empty shell has one too.", "Energies are from the Fermi level, and states are counted down to −12 eV, or −17 for Ho 5d, Sn 5s and Sn 5p. A shell may have gaps between its marks, so its centre is a mean and needn't be a level. Weight in a distant band can pull a mark far out, and the centre too.", "Densities of states are of both spins, and are converged to about 5%, except beside narrow peaks and in dips. Those at the Fermi level are averaged over about 0.1 eV, so beside a steep edge they take in its tail.", "The rest of the states lies in shells that aren't named, such as most elements' outer s, or in no orbital, as between the atoms. Most metals' empty p shells aren't projected on, so their neighbours' counts and shares take in part of that weight.", "The d shell of Ho is wide enough to take in part of the neighbours' states, so its weight in the filled states and at the Fermi level can be too high.", "These states are calculated without spin–orbit coupling, which would split Sn 5p.", "The remaining notes are on the crystal's structure and ground state.", "Ho is calculated as trivalent, with its 4f electrons held in the core, so their moment and levels are left out. Its PAW file is pslibrary's, regenerated with an added f projector that was set by agreement with VASP.", "The ground state's values with spin–orbit coupling are our DFT code's without it, plus the changes that VASP finds in r²SCAN, since our DFT code can't add it with our PAW files that hold 4f electrons in the core."], "structure": {"cell": {"a": 9.222, "b": 9.633, "c": 10.031}, "sites": [["Ho", "8l", 0, 0.2939, 0.2296], ["Ho", "8m", 0.191, 0, 0.1737], ["Ho", "8n", 0.2949, 0.3189, 0], ["Ni", "4g", 0, 0.1464, 0], ["Ni", "4i", 0, 0, 0.3748], ["Sn", "2b", 0, 0.5, 0.5], ["Sn", "2d", 0.5, 0, 0.5]], "relaxed_in": "r²SCAN", "starting_structure": "a calculated one from the Materials Project"}, "values": {"filled_shells": {"Ho 5d": {"electrons_per_atom": 2.1, "centre_eV": -1.71, "lower_mark_eV": -3.7, "upper_mark_eV": -0.3}, "Ni 3d": {"electrons_per_atom": 8.8, "centre_eV": -2.17, "lower_mark_eV": -2.8, "upper_mark_eV": -1.4}, "Sn 5s": {"electrons_per_atom": 1.4, "centre_eV": -7.86, "lower_mark_eV": -8.3, "upper_mark_eV": -5.3}, "Sn 5p": {"electrons_per_atom": 3.1, "centre_eV": -2.52, "lower_mark_eV": -4.0, "upper_mark_eV": -1.1}}, "states_at_the_fermi_level_per_eV_per_atom": 0.8, "mean_states_per_eV_per_atom_in_ranges_from_the_fermi_level": {"−1.5 to 0 eV": 0.74, "−0.3 to 0 eV": 0.8, "0 to 0.3 eV": 0.81, "0 to 1.5 eV": 1.1}, "shares_at_the_fermi_level_percent": {"Ho 5d": 70, "Ni 3d": 10, "Sn 5p": 3, "the rest": 16}, "states_at_the_fermi_level_per_eV_per_atom_of_its_element": {"Ho 5d": 0.85, "Ni 3d": 0.37, "Sn 5s": 0.034, "Sn 5p": 0.25}}, "ground_state": {"method": "r²SCAN", "program": "our DFT code", "energy_above_hull_meV_per_atom": 35, "magnetic_order_without_4f_moments": "none"}, "notes_on_the_results": {"notes": ["Within 1.5 eV of the Fermi level the density of states, per eV and atom and averaged over about 0.1 eV, is highest (1.61) at +1.15 eV. Within 1.5 eV of the Fermi level it is lowest (0.52) at −0.80 eV.", "The remaining notes are on the crystal's structure and ground state.", "Its lanthanide's own metal may have a lower magnetic order or stacking than we have counted, which could raise the energy above the hull slightly.", "In r²SCAN the crystal came out without moments, but a metal with much Ho can have a lower state with weak 5d moments, as the element has. Its formation energy, and any height above the hull, would then be slightly too high."]}, "run_times": {"this_property": ["Our DFT code, r²SCAN single point with density of states (18 atoms, 6×6×6 k-mesh, 10×10×10 k-mesh for the density of states): 1.7 min on 16 vCPUs (AMD EPYC)."]}}